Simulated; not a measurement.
{"formula": "YCrAl11", "space_group": "C2/m", "property": "plasma frequency and Fermi velocity", "method": {"name": "r²SCAN", "program": "The DFT code and BoltzTraP2 26.3.1", "known_error": "In our tests on 28 metals, its plasma frequencies missed the measured ones by 13% in the median and were mostly too high, most of all in the magnets Fe and FeSn, at 1.7 and 2.6 times the measured."}, "notes": ["BoltzTraP2 interpolated the bands from 2827 irreducible k-points. The sums over the Fermi surface are at 300 K, without spin–orbit coupling. The plasma frequency is Drude's, unscreened. All electrons are taken to have one mean free path λ, which isn't calculated. Correlations that make electrons heavier are left out.", "These are the figures of the magnetic order that is given, and can change much with that order.", "The remaining notes are on the crystal's structure and ground state.", "r²SCAN puts the magnetic metals Cr, Fe and Co too low in energy beside many of their compounds, so one that has been made can seem unstable, most of all where that element is among its competing phases.", "r²SCAN can give a metal moments that are too large, or that the real one lacks, and can choose the wrong order."], "structure": {"cell": {"a": 5.204, "b": 12.764, "c": 7.03, "beta": 111.35}, "sites": [["Y", "2a", 0, 0, 0], ["Cr", "2d", 0, 0.5, 0.5], ["Al", "2c", 0, 0, 0.5], ["Al", "4e", 0.25, 0.25, 0], ["Al", "8j", 0.1065, 0.392, 0.2234], ["Al", "8j", 0.194, 0.1731, 0.3603]], "relaxed_in": "r²SCAN", "starting_structure": "a calculated one from the Alexandria database"}, "values": {"plasma_frequency_eV": 4.06, "rms_fermi_velocity_1e5_m_per_s": 5.25, "resistivity_times_mean_free_path_1e-16_ohm_m2": 16.8, "lowest_plasma_frequency_eV": 2.66, "highest_plasma_frequency_eV": 4.66, "resistivity_times_mean_free_path_along_best_axis_1e-16_ohm_m2": 12.9, "resistivity_times_mean_free_path_along_worst_axis_1e-16_ohm_m2": 34.4}, "ground_state": {"method": "r²SCAN", "program": "dft", "energy_above_hull_meV_per_atom": 48, "magnetic_order": "antiferromagnetic"}, "notes_on_the_results": {"notes": ["The plasma frequency is 4.66 eV at 14° from the normal to the bc plane, 4.53 at 14° from c and 2.66 along b, with a root mean square of 4.06. On their own k-mesh, these sums have 0.38 states per eV and atom at the Fermi level.", "The resistivity times λ is 12.9 × 10⁻¹⁶ Ω m² at 10° from the normal to the bc plane, 13.9 at 10° from c and 34.4 along b, with a harmonic mean of 16.8."]}, "run_times": {"this_property": ["r²SCAN single point with band energies, 14 runs (26 atoms, 240 k-points, spin-polarised): from 32 s (bands at 62 k-points) to 1.8 min (bands at 566 k-points) on 16 vCPUs (AMD EPYC), summing to 16 min.", "BoltzTraP2, band interpolation and Boltzmann transport, 5 runs (26 atoms): from 5 s (24 bands, 62 irreducible k-points) to 40 s (26 bands, 2,827 irreducible k-points) on 4 vCPUs (Intel Xeon), summing to 70 s.", "Together these used 4.4 vCPU-hours."]}}